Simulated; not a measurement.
{"property": "capture of carriers at a defect's level", "host": "SiGe, ordered as zinc blende (the real alloy is random)", "formula": "SiGe", "space_group": "F-43m", "defect": "an interstitial Mn", "symbol": "Mn_i", "level": "(+2/+1)", "series": ["Capture at the levels of Mn_i in SiGe, ordered as zinc blende (the real alloy is random)", "Capture at the (+2/+1) level of Mn_i in SiGe, ordered as zinc blende (the real alloy is random), alone and with a neighbouring defect", "Capture at the (+2/+1) level of interstitials in SiGe, ordered as zinc blende (the real alloy is random)", "Capture at the (+2/+1) level of interstitial Mn, in several hosts"], "method": "Every value is calculated by DFT, and not measured, in our plane-wave PAW DFT code. Each is under its method's name: the screened hybrid HSE06; DD-r²SCAN, which is r²SCAN with a share of 1/ε∞ = 0.081 of unscreened exact exchange; the middle-range hybrid HISS; or plain r²SCAN, whose gap is too narrow. The cell has 216 sites, on r²SCAN's lattice, with a shifted 2×2×2 k-mesh and smooth cutoffs centred on 360 eV (HSE06 and HISS) and 480 eV (DD-r²SCAN and r²SCAN). The defect's runs and the band edges take large frozen cores for Ge. Each charge's start came from a search of many sites, shapes and spins in r²SCAN and HSE06. HSE06 relaxed those starts. To find two states that a downhill path joins, one charge's structure is then given the other charge and relaxed. Each method relaxed both states at those spins, and followed each along the line through the minima, with closed shells kept unpolarised. Lower electronic states were searched for at both minima's structures, and not at the other points. The points take a looser SCF tolerance than the default, which moved a test's energy by under 0.2 meV. Where the carrier leaves its orbital on the defect, the difference of the two curves is extended as a straight line. Levels have Kumagai and Oba's correction (Phys. Rev. B 89, 195205), and count from that method's own band edges. Cross-sections follow Alkauskas, Yan and Van de Walle (Phys. Rev. B 90, 075202), on each method's anharmonic curves. All take HSE06's electron–phonon coupling with the bands within 26 meV of the edge, uncorrected for the cell's charge, and a point charge's Sommerfeld factor at HSE06's harmonic mean mass. That analysis is by our own code. There is no spin–orbit coupling, dispersion term, vibrational entropy or narrowing of the gap by vibrations.", "lab_check": {"result": "This kind missed most of the marks that were set before it was compared with measurements. Only its levels passed. The figures are HSE06's, mostly for Si, Ge and GaN, and no gate oxide or silicon nitride was checked.", "levels": "Passed in HSE06 and DD-r²SCAN, and missed in the other two. 55 of 57 were found, and missed by 0.13 eV on average (10% of the gap), and by up to 0.67. DD-r²SCAN's missed by 0.13, HISS's by 0.18 and r²SCAN's by 0.28. Differences within a host missed by 0.14 eV, which is 90% of their mean size, though those over 0.2 eV had the right sign in 93% of pairs. The only three in oxides (Ga₂O₃ and ZnO) were all about 0.4 eV too shallow (34 to 71% of their depth). HSE06's gaps of GaN and AlN are 8% too narrow, and the other hybrids' 5 to 16% too wide. Oxides' gaps may be further off.", "relaxation_energies": "Missed. 20 were too large by 0.17 eV on average (53% of the measured mean), as an offset and not a factor, and the other hybrids' were larger still. In GaN about 0.07 eV of that comes from how the measured ones are defined. Changes within a host were good to 28%, and those over 0.1 eV had the right sign in 96% of pairs. Ten phonon energies were 37% too low, largely as they leave out the ions beyond the cell.", "light": "Missed. All 16 energies were too low, by 0.45 eV on average (17%; DD-r²SCAN's missed by 12% and HISS's by 11%) and by up to 1.3 in ZnO, though changes over 0.2 eV within a host all had the right sign. Ten widths in GaN were within 11% on average, but their order was unreliable.", "cross_sections": "Missed badly. 30 of 44 got a value. The 16 that release under three times their relaxation energy were off by a median factor of 10, and by up to 10⁵. The other 14 were off by a median factor of about 6,000, and by up to 10¹⁰ or more, nearly all too low, as were all 7 at attractive centres.", "barriers": "Missed. The cross-sections' own had a value for only 11, which missed by 0.02 eV on average, or as much as their size. Of the 16 classical barriers on the curves, 8 were under 0.1 eV, and the rest were 0.12 to 2.3 eV. So a high barrier or a small cross-section here doesn't show that the real capture is slow."}, "known_error": "A random sample, of 69 levels of 25 defects, was repeated in HSE06 in a cell about twice as large, at one k-point. In gaps over 2 eV the levels moved by 0.3% of the gap on average, the relaxation energies by 1.5% of their mean and the barriers by 5% of theirs. In narrower gaps those were 1.3%, 7% and 27%, the last mostly in a few cases. Cross-sections typically moved under twofold, but at worst by over 10⁵ (in Ge). By the later, fuller set of those repeats, about one in nine distances between the minima, and one in seven Huang–Rhys factors, moved by 10% or more. Searching 26 crossings in all coordinates changed their barriers by about 20% of their mean, and lowered 5 by over 0.1 eV. In a small cell, VASP's HSE06 repeated 172 sums of the two relaxation energies to 0.3% of their mean in the wider gaps, and to 0.5% in the narrower. In one more it ended in another electronic state, and was 55% higher. A barrier that rests on an extended curve is rough. Searching 47 defects again, with three times the random moves, found a state that was over 0.1 eV lower at 5 of their 154 stable charges (3%), all in oxides.", "definitions": "Q is the mass-weighted distance along the straight line from the higher charge's minimum (x = 0) to the lower's (x = 1). A charge's relaxation energy is its energy at the other's structure above its own minimum. Its phonon energy is from the cell's curvature along Q about that minimum, and its Huang–Rhys factor counts the phonons in its relaxation. A barrier on the curves is the least classical energy at which the two states meet, with the carrier at its band's edge. Tunnelling or a crossing off the line can make a real activation energy far lower, and a repulsive centre's field adds to it. Marcus's is (released − λ)²/4λ, for the mean relaxation energy λ, where the two are within twofold. A capture is inverted if it releases more than the final charge's relaxation energy. Light's energies are vertical ones, between the level and that band's edge. They're given where they lie in the gap and both charges keep the carrier on the defect, and don't show that it glows. A width is at half height, for a Gaussian. It takes one vibration along the line for all those in the cell, and so is narrower than they would give wherever soft and stiff ones both take part. A cross-section is for direct capture by many phonons alone, into one final structure, and is the coefficient over √(3kT/m), with the density-of-states mass. It leaves out capture through excited or hydrogen-like states, other vibrations, Auger capture and light, so a real one can be far larger. The carrier is taken to be in its band, though many oxides trap holes by themselves. A host's atom between the sites, with an empty site beside it, has sometimes just swung aside by about 1 Å, with its bonds whole. A small v is a vacancy.", "notes_with_values_in_HSE06_unless_they_name_another_method": ["Some of these results are doubtful; see the notes after them."], "band_gap_eV": {"HSE06": 1.09, "DD-r²SCAN": 1.1, "HISS": 1.35, "r²SCAN": 0.77}, "level_above_valence_band_eV": {"HSE06": 0.37, "DD-r²SCAN": 0.28, "HISS": 0.56, "r²SCAN": 0.05}, "distance_between_the_minima_u½Å": {"HSE06": 1.36, "DD-r²SCAN": 1.33, "HISS": 1.35, "r²SCAN": 1.28}, "longest_move_of_an_atom_Å": {"HSE06": 0.08, "DD-r²SCAN": 0.09, "HISS": 0.08, "r²SCAN": 0.08}, "states": [{"charge": 2, "net_spin_μB": 5, "structure_in_HSE06": "One Mn lies between the sites, with 4 Si at 2.52 Å and 6 Ge at 2.83 Å.", "relaxation_energy_eV": {"HSE06": 0.09, "DD-r²SCAN": 0.09, "HISS": 0.11, "r²SCAN": 0.07}, "phonon_energy_meV": {"HSE06": 20, "DD-r²SCAN": 20, "HISS": 22, "r²SCAN": 19}, "Huang_Rhys_factor": {"HSE06": 4.7, "DD-r²SCAN": 4.4, "HISS": 5.1, "r²SCAN": 3.8}}, {"charge": 1, "net_spin_μB": 4, "structure_in_HSE06": "One Mn lies between the sites, with 4 Si at 2.40 to 2.52 Å and 6 Ge at 2.81 to 2.83 Å.", "relaxation_energy_eV": {"HSE06": 0.09, "DD-r²SCAN": 0.08, "HISS": 0.1, "r²SCAN": 0.07}, "phonon_energy_meV": {"HSE06": 21, "DD-r²SCAN": 21, "HISS": 22, "r²SCAN": 20}, "Huang_Rhys_factor": {"HSE06": 4.2, "DD-r²SCAN": 4.1, "HISS": 4.3, "r²SCAN": 3.4}}], "electron_capture": {"reaction": "Mn_i(+2) + e⁻ → Mn_i(+1)", "centre": "attractive", "energy_released_eV": {"HSE06": 0.72, "DD-r²SCAN": 0.82, "HISS": 0.79, "r²SCAN": 0.72}, "barrier_rests_on_an_extended_curve_in": "HSE06, DD-r²SCAN, HISS and r²SCAN", "barrier_on_the_curves_eV": {"HSE06": 0.95, "DD-r²SCAN": 1.41, "HISS": 0.99, "r²SCAN": 1.29}, "Marcus's_barrier_eV": {"HSE06": 1.1, "DD-r²SCAN": 1.55, "HISS": 1.14, "r²SCAN": 1.54}, "emitted_light_eV": {"HSE06": 0.63, "DD-r²SCAN": 0.73, "HISS": 0.69, "r²SCAN": 0.66}, "its_width_at_0_K_eV": {"DD-r²SCAN": 0.09}, "absorbed_light_that_frees_the_carrier_eV": {"HSE06": 0.82, "DD-r²SCAN": 0.9, "HISS": 0.9}, "doubts_on_the_cross_section": "In HSE06 the capture releases over three times its relaxation energy, where one vibration gives far too little, and other routes usually take over. An attractive centre often captures much faster through its hydrogen-like states.", "direct_multiphonon_cross_section_at_300_K_cm²": {"HSE06": 2.1e-24, "DD-r²SCAN": "under 1e-24", "HISS": "under 1e-24", "r²SCAN": "under 1e-24"}, "in_HSE06": {"coupling_eV_per_u½Å": 0.014, "coupling_taken_at": "Mn_i(+1)", "Sommerfeld_factor_at_300_K": 13.0, "coefficient_at_300_K_cm³_per_s": 4.3e-17, "cross_section_cm²": {"150 K": "under 1e-24", "450 K": 6.9e-22}}}, "hole_capture": {"reaction": "Mn_i(+1) + h⁺ → Mn_i(+2)", "centre": "repulsive", "energy_released_eV": {"HSE06": 0.37, "DD-r²SCAN": 0.28, "HISS": 0.56, "r²SCAN": 0.05}, "barrier_on_the_curves_eV": {"HSE06": 0.19, "DD-r²SCAN": 0.11, "HISS": 0.41, "r²SCAN": 0.0}, "Marcus's_barrier_eV": {"HSE06": 0.21, "DD-r²SCAN": 0.11, "HISS": 0.52, "r²SCAN": 0.0}, "emitted_light_eV": {"HSE06": 0.28, "DD-r²SCAN": 0.19, "HISS": 0.45}, "its_width_at_0_K_eV": {"HSE06": 0.11, "DD-r²SCAN": 0.1, "HISS": 0.12}, "absorbed_light_that_frees_the_carrier_eV": {"HSE06": 0.46, "DD-r²SCAN": 0.37, "HISS": 0.66, "r²SCAN": 0.12}, "doubts_on_the_cross_section": "In HSE06 the capture releases over three times its relaxation energy, where one vibration gives far too little, and other routes usually take over.", "direct_multiphonon_cross_section_at_300_K_cm²": {"HSE06": 6.9e-18, "DD-r²SCAN": 4.7e-17, "HISS": 3.7e-20}, "its_range_among_the_hybrids_in_decades": 3.1, "in_HSE06": {"coupling_eV_per_u½Å": 0.028, "coupling_taken_at": "Mn_i(+1)", "Sommerfeld_factor_at_300_K": 0.082, "coefficient_at_300_K_cm³_per_s": 1.2e-10, "cross_section_cm²": {"150 K": 3.7e-19, "450 K": 3.3e-17}, "its_activation_energy_near_300_K_eV": 0.11}}, "agreement_between_methods": {"the_level_lies": {"in the gap's lower half": "HSE06, DD-r²SCAN, HISS and r²SCAN"}, "the_lower_barrier_on_the_curves_is": {"the hole's": "HSE06, DD-r²SCAN, HISS and r²SCAN"}, "the_electron's_capture_is": {"inverted": "HSE06, DD-r²SCAN, HISS and r²SCAN"}, "the_hole's_capture_is": {"inverted": "HSE06, DD-r²SCAN and HISS", "not inverted": "r²SCAN"}, "range_of_λ_among_the_hybrids_as_percent_of_its_mean": 18}, "atoms_in_HSE06": {"orbital_that_takes_the_carrier": "By Löwdin's projections at x = 0.5 and one k-point, which can make like atoms differ, it has 54% on Mn1 (mostly d), 6% on Ge1 (mostly p), 6% on Ge5 (mostly p) and 6% on Ge3 (mostly p), and 4% on the half of the atoms that is furthest from the defect.", "bonds_and_near_distances_that_change_most_Å_from_+2_to_+1": ["Si3–Mn1 2.517 → 2.399", "Si2–Ge3 2.474 → 2.434", "Si1–Ge1 2.474 → 2.434", "Ge5–Si4 2.473 → 2.434", "Ge6–Mn1 2.830 → 2.807", "Ge4–Mn1 2.830 → 2.807"], "columns": "atom | place at x = 0, in Å from the defect's middle | move to x = 1, in Å | moments at x = 0 and 1, in μB", "nearest_atoms": ["Mn1 | 0.00 0.00 0.00 | 0.02 -0.02 0.02 | 4.10 3.58", "Si1 | 1.45 1.45 -1.45 | 0.02 -0.02 0.02 | 0.06 0.04", "Si2 | -1.45 1.45 1.45 | 0.02 -0.02 0.02 | 0.06 0.04", "Si3 | 1.45 -1.45 1.45 | -0.05 0.05 -0.05 | 0.06 0.04", "Si4 | -1.45 -1.45 -1.45 | 0.02 -0.02 0.02 | 0.06 0.04", "Ge1 | 2.83 0.00 0.00 | 0.02 0.01 -0.01 | 0.04 0.00", "Ge2 | 0.00 2.83 0.00 | 0.00 -0.04 0.00 | 0.04 0.03", "Ge3 | 0.00 0.00 2.83 | -0.01 0.01 0.02 | 0.04 0.00", "Ge4 | 0.00 0.00 -2.83 | 0.00 0.00 0.04 | 0.04 0.03", "Ge5 | 0.00 -2.83 0.00 | -0.01 -0.02 -0.01 | 0.04 0.00", "Ge6 | -2.83 0.00 0.00 | 0.04 0.00 0.00 | 0.04 0.03", "Ge7 | 2.84 -2.84 2.84 | -0.04 0.04 -0.05 | 0.02 0.00"]}, "curves_in_HSE06": {"columns": "x | Q in u½Å | the cell's energy in eV above its own minimum, of Mn_i(+2) | of Mn_i(+1). Brackets mark a point that the curve leaves out, as one charge's electrons are changing their state there or before it, and a dash one that wasn't obtained.", "points": ["-6.10 | -8.27 | 2.581 | –", "-4.33 | -5.87 | 1.378 | –", "-2.71 | -3.68 | 0.575 | –", "-1.24 | -1.68 | 0.128 | (0.249)", "0.00 | 0.00 | 0.000 | (0.087)", "0.25 | 0.34 | 0.006 | 0.051", "0.50 | 0.68 | 0.023 | 0.023", "0.75 | 1.02 | 0.052 | 0.006", "1.00 | 1.36 | 0.094 | 0.000", "2.23 | 3.02 | 0.508 | 0.160", "3.33 | 4.52 | 1.230 | 0.640", "4.33 | 5.87 | (2.243) | 1.442", "5.28 | 7.16 | (3.442) | 2.649"]}, "host_crystal": {"primitive_cell_Å": ["2.7734 -2.7734 0.0000", "-2.7734 0.0000 -2.7734", "2.7734 2.7734 0.0000"], "supercell_matrix": [[3, 6, 3], [3, 0, 3], [3, 0, -3]], "nearest_image_Å": 16.6, "means_over_directions_in_HSE06": {"optical_permittivity": 12.37, "static_permittivity": 12.4}, "masses_of_one_band_and_valley_in_HSE06": {"electron": {"density_of_states": 0.33, "harmonic_mean": 0.26}, "hole": {"density_of_states": 0.46, "harmonic_mean": 0.16}}}, "notes_on_the_results": {"notes_with_values_in_HSE06_unless_they_name_another_method": ["In HSE06, HISS and r²SCAN the carrier changes its orbital on the defect between the minima. The curves keep to one orbital, so barriers beyond that change are less sure."]}, "run_times": ["HSE06 relaxation and search for lower electronic states in our DFT code, 3 runs (217 atoms): 77 to 105 s each on one H200.", "HSE06 in our DFT code: both charges' relaxations, the points of both curves, and the searches for lower electronic states (217 atoms): 669 s on one H200.", "HSE06 relaxation of the perfect supercell, and band edges in the primitive cell, in our DFT code (216 atoms): 20 s on one H200.", "HSE06 electron–phonon couplings with the band edges in our DFT code (217 atoms): 422 s on one H200.", "DD-r²SCAN in our DFT code: both charges' relaxations, the points of both curves, and the searches for lower electronic states (217 atoms): 1,018 s on one H200.", "DD-r²SCAN relaxation of the perfect supercell, and band edges in the primitive cell, in our DFT code (216 atoms): 28 s on one H100.", "HISS in our DFT code: both charges' relaxations, the points of both curves, and the searches for lower electronic states (217 atoms): 689 s on one H200.", "HISS relaxation of the perfect supercell, and band edges in the primitive cell, in our DFT code (216 atoms): 24 s on one H200.", "r²SCAN in our DFT code: both charges' relaxations, the points of both curves, and the searches for lower electronic states (217 atoms): 4,004 s on 32 vCPUs (AMD EPYC).", "r²SCAN relaxation of the perfect supercell, and band edges in the primitive cell, in our DFT code (216 atoms): 160 s on 32 vCPUs (Intel Xeon)."]}